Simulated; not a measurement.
{"formula": "Mg2AgAu5", "space_group": "I4/mmm", "property": "relaxed structure and formation energy", "method": {"name": "r²SCAN", "program": "dft", "known_error": "On alloys and other crystals with few anions or none in our tests, it missed measured formation enthalpies by 0.05 eV per atom and volumes by 1.5% on average. Its competing phases and elements may have used any of our builds. Put on one zero, their energies agreed within 0.13 meV per atom in nine of ten, but about one magnetic run in fifty ended in another state."}, "notes": ["The values with spin–orbit coupling rest on a further run, with no atom moved. All the others leave it out.", "The hull is built from a list of measured and predicted phases of these elements, in the same method. Most of those were relaxed by a learned potential and then loosely by DFT, which in a few left the potential's cell as it was.", "In our tests the cohesive energies of 22 transition metals missed by 0.4 eV per atom on average, and a compound carries its elements' errors in proportion.", "The states at the Fermi level are averaged over about 0.1 eV.", "A label such as Au1 counts that element's sites, in the structure's order.", "The formation energy is relative to hcp Mg, fcc Ag and fcc Au."], "structure": {"cell": {"a": 5.865, "c": 8.038}, "sites": [["Mg", "4c", 0, 0.5, 0], ["Ag", "2a", 0, 0, 0], ["Au", "2b", 0, 0, 0.5], ["Au", "8f", 0.25, 0.25, 0.25]], "relaxed_in": "r²SCAN", "before_relaxation": {"source": "a calculated one from the Alexandria database", "space_group": "Fmmm", "cell": {"a": 8.204, "b": 8.207, "c": 8.482}, "sites": [["Mg", "8c", 0, 0.25, 0.25], ["Ag", "4a", 0, 0, 0], ["Au", "4b", 0, 0, 0.5], ["Au", "8d", 0.25, 0, 0.25], ["Au", "8e", 0.25, 0.25, 0]]}}, "values": {"formation_energy_eV_per_atom": -0.363, "energy_above_hull_meV_per_atom": 21, "cohesive_energy_eV_per_atom": 3.29, "band_gap_eV": 0.0, "states_at_fermi_level_per_eV_per_atom": 0.28, "unenhanced_sommerfeld_coefficient_mJ_per_K2_per_mol_of_atoms": 0.67, "density_g_per_cm3": 13.71, "volume_Å3_per_atom": 17.28, "magnetic_order": "none", "formation_energy_with_spin_orbit_eV_per_atom": -0.37, "band_gap_with_spin_orbit_eV": 0.0, "states_at_fermi_level_with_spin_orbit_per_eV_per_atom": 0.3, "dimensions_of_bonding": 3, "is_polar": false, "nearest_neighbours_Å": {"Ag–Au": 2.89, "Au–Au": 2.89, "Mg–Au": 2.89}, "neighbours": {"Mg": "10 Au (8 at 2.89 and 2 at 2.93 Å) and 2 Ag at 2.93 Å [cuboctahedron]", "Ag": "8 Au at 2.89 Å and 4 Mg at 2.93 Å [cuboctahedron]", "Au1": "8 Au at 2.89 Å and 4 Mg at 2.93 Å [cuboctahedron]", "Au2": "2 Ag at 2.89 Å, 4 Mg at 2.89 Å and 6 Au (2 at 2.89 and 4 at 2.93 Å) [cuboctahedron]"}, "lowest_mixture_of_other_formulas": [{"formula": "MgAu3", "space_group": "Cmcm", "share_of_atoms": 0.556, "formation_energy_eV_per_atom": -0.408, "structure_is_from": "the Materials Project"}, {"formula": "Mg2Au3", "space_group": "I4/mmm", "share_of_atoms": 0.278, "formation_energy_eV_per_atom": -0.533, "structure_is_from": "Alexandria"}, {"formula": "Ag3Au", "space_group": "Pm-3m", "share_of_atoms": 0.167, "formation_energy_eV_per_atom": -0.059, "structure_is_from": "the Materials Project"}], "energy_above_that_mixture_meV_per_atom": 21}, "notes_on_the_results": {"notes": ["DFT reaches this structure both by itself and after a learned potential has taken the relaxation's first steps. No distortion of lower symmetry was looked for, except any that an order of spins or orbitals brings, so the crystal may be unstable against one.", "The crystal's relaxation began in space group Fmmm with 8 atoms in the primitive cell, and ended within 0.03 Å of the higher symmetry of space group I4/mmm.", "Another structure of this formula, one from Alexandria in space group Pbam, lies 5 meV per atom below the crystal, which counts as a tie, and has nearly the same volume.", "No lower state came from starting with parallel spins.", "Its electrons could fill whole bands, but these overlap the next by at least 1.89 eV."]}, "run_times": {"relaxation_and_ground_state": ["The learned potential PET-MAD, first guess at the structure, which DFT may not use (8 atoms): 13 s on 4 vCPUs (AMD EPYC).", "r²SCAN single point, 6 runs (8 atoms): from 7 s (6×6×6 k-mesh, light settings) to 16 s (9×9×9 k-mesh) on 4 vCPUs (AMD EPYC), summing to 65 s.", "r²SCAN relaxation (8 atoms, 7×7×7 k-mesh, 9 steps): 11 s on 16 vCPUs (AMD EPYC).", "r²SCAN relaxation (8 atoms, 5×5×5 k-mesh, 4 steps): 8 s on 4 vCPUs (AMD EPYC).", "r²SCAN single point with band energies (8 atoms, 7×7×7 k-mesh, bands at 150 k-points): 41 s on 4 vCPUs (Intel Xeon).", "r²SCAN single point with density of states (8 atoms, 5×5×5 k-mesh, 10×10×10 k-mesh for the density of states): 13 s on 4 vCPUs (AMD EPYC).", "r²SCAN+SOC single point with density of states (8 atoms, 5×5×5 k-mesh, 10×10×10 k-mesh for the density of states): 15 s on 16 vCPUs (AMD EPYC).", "Together these used 16 vCPU-minutes."]}}